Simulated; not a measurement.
{"material": "amorphous Ti₇₂Ba₂₈ oxide", "family": "optical oxide films and glasses", "design": {"base": "Ti", "second": "Ba", "second_percent": 28, "third": null, "third_percent": 0, "fourth": null, "fourth_percent": 0}, "nominal_atomic_percent": {"Ba": 10.29, "O": 63.24, "Ti": 26.47}, "method": "The learned potential PET-MAD-S 1.6 cooled 6 melts of about 98 atoms (starting temperature 3600 to 3700 K) at 78 to 82 K/ps, with its pressure corrected to DFT's, to 45% of their starting temperature, and then to 300 K in a few ps. r²SCAN+rVV10 then relaxed each glass's atoms and volume at 0 K. Springs kept the hot anions from pairing. So fast a quench leaves more disorder than a real glass has, and the composition may really crystallise or unmix. VASP then calculated the cells in r²SCAN+rVV10 at one k-point, without spin. A cell counts as relaxed if no force is over 0.15 eV/Å. A learned potential proposes how the ions follow a strain or a field, and directions in which it slides are pinned. That can leave one cell's modulus a fifth too high. The moduli are Voigt's averages, an upper bound. Neighbours are counted within 1.32 times the cation's usual distance to its three nearest anions, and their means are over the cations. The mean bond length averages each kind of bond's median. The formation energy is from the elements' crystals and molecules, whose runs had their own cutoff and k-meshes, with no correction. The electrons' responses are plain r²SCAN's. The spectrum is of independent electrons on a finer mesh, with the empty bands raised by HSE06's shift. Tauc's line is fitted where α is 30,000 to 200,000 per cm, and no gap is given where it ends well below the cells' lowest transitions. The index is at 633 nm, from ε∞ in a finite field, with that spectrum's dispersion.", "check_against_measurements": {"summary": "Against measurements on dense films and bulk glasses of oxides and oxynitrides, this method's mean error, and its root-mean-square error in a change, were: density 1% low and 5% (45 cases); Young's modulus 18% low and 21% (29 cases); index 1% high and 3% (34 cases); dielectric constant κ 3% low and 37% (76 cases); Tauc gap 13% low and 23% (31 cases, and 1 with no value). Over amorphous materials of all sorts, they were 1% high and 2% for 50 bond lengths, and 1% high and 13% for 53 coordination numbers. No formation energy or thermal conductivity was compared.", "properties": {"density": {"bar": "met", "least_change_taken_as_resolved": "12%"}, "Young's modulus": {"bar": "missed, with an error in a change of 21% (23% among films), against a bar of 11% and 64% for predicting no change", "least_change_taken_as_resolved": "26%"}, "refractive index": {"bar": "missed, with an error in a change of 4.1% among films, against a bar of 3.5% and 19% for predicting no change", "least_change_taken_as_resolved": "7%"}, "dielectric constant κ": {"bar": "missed, with an error in a change of 37% (45% among films), against a bar of 15% and 90% for predicting no change", "least_change_taken_as_resolved": "57%"}, "Tauc gap": {"bar": "missed, with an error in a change of 23%, against a bar of 9% and 39% for predicting no change", "least_change_taken_as_resolved": "26%"}, "mean bond length": {"bar": "missed, with an error in a change of 2.7% among films, against a bar of 2% and 22% for predicting no change", "least_change_taken_as_resolved": "4%"}, "mean coordination number": {"bar": "missed, with an error in a change of 13% (15% among films), against a bar of 10% and 69% for predicting no change", "least_change_taken_as_resolved": "17%"}}}, "density_g_per_cm3": {"mean": 4.476, "standard_error": 0.042, "cells": 6}, "youngs_modulus_gpa": {"mean": 85.188, "standard_error": 4.502, "cells": 6}, "refractive_index": {"mean": 2.154, "standard_error": 0.015, "cells": 4}, "static_dielectric_constant": {"mean": 23.521, "standard_error": 1.306, "cells": 4}, "tauc_gap_ev": {"mean": 4.309, "standard_error": 0.028, "cells": 4}, "mean_coordination": {"mean": 6.332, "standard_error": 0.062, "cells": 6}, "mean_bond_length_angstrom": {"mean": 2.27, "standard_error": 0.009, "cells": 6}, "formation_energy_ev_per_atom": {"mean": -3.376, "standard_error": 0.005, "cells": 6}, "reuss_lower_bound_on_youngs_modulus_gpa": 77.415, "neighbours": {"Ba": {"O": {"number": 8.77, "median_distance_angstrom": 2.815}}, "O": {"Ba": {"number": 1.434, "median_distance_angstrom": 2.815}, "Ti": {"number": 2.249, "median_distance_angstrom": 1.922}}, "Ti": {"O": {"number": 5.378, "median_distance_angstrom": 1.922}}}, "spectrum": {"note": "Near and below the gap it includes the defect states that so fast a quench leaves.", "photon_energy_ev": [3.3, 3.8, 4.3, 4.8, 5.3, 5.8, 6.3, 6.8, 7.3], "epsilon_2": [0.0, 0.0, 0.014, 0.85, 3.094, 4.847, 5.19, 5.144, 4.797]}, "notes_on_the_results": {"remarks": ["HSE06's highest filled and lowest empty levels at Γ, which may be a defect's, lie 4.29, 4.47, 4.38, 4.29 eV apart in the cells. It puts the six levels on each side of the gap 1.20 eV further apart, on average, than r²SCAN does.", "Tauc's line is fitted to the cells' mean r²SCAN spectrum of independent electrons, raised by that much, where α is 30,000 to 200,000 cm⁻¹. α first reaches 10,000 cm⁻¹ at 4.50 eV and 100,000 cm⁻¹ at 4.90 eV.", "The cells' own indices are 2.126, 2.149, 2.196, 2.144, and those cells' mean density is 4.473 g/cm³."]}, "run_times": ["melt and quench on the learned potential PET-MAD-S 1.6 (with VASP's single points, to correct its pressure), 6 runs (98 to 100 atoms): 5,301 to 6,406 s each on 4 vCPUs (AMD EPYC, Intel Xeon).", "r²SCAN+rVV10 relaxation in VASP, 6 runs (98 to 100 atoms): 1,167 to 5,300 s each on 16 vCPUs (AMD EPYC, Intel Xeon).", "r²SCAN response to a field in VASP, 4 runs (98 atoms): 1,116 to 2,567 s each on 16 vCPUs (AMD EPYC, Intel Xeon).", "r²SCAN+rVV10 force constants in VASP, 4 runs (98 atoms): 705 to 1,806 s each on 16 vCPUs (AMD EPYC, Intel Xeon).", "r²SCAN+rVV10 elastic constants in VASP, 6 runs (98 to 100 atoms): 1,352 to 2,993 s each on 16 vCPUs (AMD EPYC, Intel Xeon).", "HSE06 levels in VASP, 4 runs (98 atoms): 244 to 443 s each on 16 vCPUs (AMD EPYC, Intel Xeon).", "r²SCAN optical spectrum in VASP, 4 runs (98 atoms): 818 to 1,521 s each on 16 vCPUs (AMD EPYC, Intel Xeon)."]}